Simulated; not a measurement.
{"formula": "Ba3LaRu2O9", "space_group": "P6_3/mmc", "property": "effective masses", "method": {"name": "r²SCAN without spin–orbit coupling or phonons, as the bare bands' conductivity masses, averaged over each edge's carriers at 300 K", "program": "The DFT code and BoltzTraP2 26.3.1", "known_error": "We have no test on magnets or on bands as narrow as its holes', whose masses depend strongly on the functional, and whose real carriers often hop as small polarons."}, "notes": ["A carrier's mass is the harmonic mean over directions.", "The distance to the next band is the least at one k-point, among the states within 0.1 eV of the edge.", "The masses are averaged over magnetic domains.", "The moments are held in their order, which a real crystal may have lost at 300 K. Another order, even of nearly the same energy, can halve or double a heavy mass.", "The remaining notes are on the crystal's structure and ground state.", "r²SCAN can choose the wrong magnetic order, or give one to a crystal that really has none."], "caution": "Some of these results are doubtful; see the notes after them.", "values": {"electron_mass_mₑ": 2.2, "electron_masses_by_direction_mₑ": {"in the ab plane": 2.5, "along c": 1.8}, "electron_density_of_states_mass_mₑ": 2.8, "effective_density_of_conduction_states_at_300_K_per_cm3": 1.2e+20, "distance_to_the_next_conduction_band_of_its_spin_eV": 0.0, "hole_mass_mₑ": 9.1, "hole_masses_by_direction_mₑ": {"in the ab plane": 7.8, "along c": 13}, "hole_density_of_states_mass_mₑ": 6.9, "effective_density_of_valence_states_at_300_K_per_cm3": 4.6e+20, "distance_to_the_next_valence_band_of_its_spin_eV": 0.0}, "structure": {"cell": {"a": 5.959, "c": 15.134}, "sites": [["Ba", "2b", 0, 0, 0.25], ["Ba", "4f", "1/3", "2/3", 0.1121], ["La", "2a", 0, 0, 0], ["Ru", "4f", "1/3", "2/3", 0.6654], ["O", "6h", 0.5102, 0.0204, 0.25], ["O", "12k", 0.1777, 0.3554, 0.5965]], "relaxed_in": "r²SCAN", "starting_structure": "a calculated one from the Materials Project"}, "ground_state": {"method": "r²SCAN", "program": "dft", "energy_above_hull_meV_per_atom": 0, "magnetic_order": "antiferromagnetic"}, "notes_on_the_results": {"notes": ["The gap of these bands, 0.64 eV, is well under HSE06's, 1.49, so their edges may be other states than the real ones, or have other shapes.", "The magnetic cell is twice as large as the crystal's primitive cell. That folds the bands, so the next band can be the same one, brought from another wavevector.", "The remaining notes are on the crystal's structure and ground state.", "Without a U, the gap in r²SCAN of a compound with moments on an open d shell can be several times too narrow.", "The ground state leaves out spin–orbit coupling, which is strong on Ru, and can change or remove the moments, and with them the order and any gap."]}, "run_times": {"this_property": ["r²SCAN single point with band energies, 7 runs (60 atoms, 72 k-points, spin-polarised): from 65 s (bands at 18 k-points) to 5.2 min (bands at 160 k-points) on 16 vCPUs, summing to 27 min.", "BoltzTraP2, band interpolation and Boltzmann transport (60 atoms, 24 bands, 216 irreducible k-points): 4 s on 4 vCPUs (AMD EPYC).", "Together these used 7.1 vCPU-hours."]}}